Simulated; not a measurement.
{"formula": "Ag6AtCl5", "space_group": "C2/m", "property": "relaxed structure and formation energy", "method": {"name": "r²SCAN", "program": "our DFT code", "known_error": "On oxides and halides in our tests, it missed measured formation enthalpies by 0.07 eV per atom and volumes by 1% on average."}, "notes": ["A learned potential took the relaxation's first steps, and DFT finished it. No distortion of lower symmetry was looked for, except any that an order of spins or orbitals brings, so the crystal may be unstable against one.", "The values with spin–orbit coupling rest on a further run, with no atom moved. All the others leave it out. In our tests on six compounds, our DFT code and VASP differed by 0.01 eV per atom on average in the coupling's effect on the formation energy.", "The hull is built from a list of measured and predicted phases of these elements, in the same method. Most of those were relaxed by a learned potential and then loosely by DFT, which in a few left the potential's cell as it was.", "A label such as Ag1 counts that element's sites, in the structure's order.", "Our list of phases has no other structure of this formula, so none was compared.", "Nearly all the compounds of At from which the hull is built are copies of like elements' compounds, so a missing competing phase is likelier than usual.", "Spin–orbit coupling, left out unless a result names it, is strong in At. In our r²SCAN tests it raised four astatides' formation energies by 0.2 eV per At atom, lowered KAtF₄'s by as much, and narrowed the astatides' gaps by up to 0.9 eV.", "Astatine has no stable isotope, so this crystal is radioactive.", "r²SCAN puts Cu's and Ag's filled d levels too high, so such a compound's gap is typically 1 to 2 eV too narrow, and can close.", "With spin–orbit coupling a gap in r²SCAN is usually too narrow, so it needn't be nearer the real one than the gap without."], "values": {"formation_energy_eV_per_atom": -0.547, "energy_above_hull_meV_per_atom": 21, "band_gap_eV": 1.12, "gap_is_direct": false, "least_direct_gap_eV": 1.2, "density_g_per_cm3": 6.24, "volume_Å3_per_atom": 22.96, "magnetic_order": "none", "formation_energy_with_spin_orbit_eV_per_atom": -0.525, "band_gap_with_spin_orbit_eV": 0.92, "least_direct_gap_with_spin_orbit_eV": 0.99, "dimensions_of_bonding": 3, "is_polar": false, "nearest_neighbours_Å": {"Ag–Cl": 2.67, "Ag–At": 3.0}, "neighbours": {"Ag1": "5 Cl (1 at 2.67, 2 at 2.82 and 2 at 2.89 Å) and 1 At at 3.01 Å [AgCl₅At octahedron, angles 86 to 94°]", "Ag2": "5 Cl at 2.67 to 2.89 Å and 1 At at 3.00 Å [AgCl₅At octahedron, angles 86 to 94°]", "At": "6 Ag (4 at 3.00 and 2 at 3.01 Å)", "Cl1": "6 Ag (2 at 2.67 and 4 at 2.89 Å)", "Cl2": "6 Ag (2 at 2.80 and 4 at 2.82 Å)", "Cl3": "6 Ag (2 at 2.67, 2 at 2.88 and 2 at 2.89 Å)"}, "shortest_distances_of_other_pairs_Å": {"Ag–Ag": 3.86}, "lowest_mixture_of_other_formulas": [{"formula": "AgCl", "space_group": "Fm-3m", "share_of_atoms": 0.833, "formation_energy_eV_per_atom": -0.642, "structure_is_from": "the Materials Project"}, {"formula": "AgAt", "space_group": "P6_3mc", "share_of_atoms": 0.167, "formation_energy_eV_per_atom": -0.192, "structure_is_by_analogy": true}], "energy_above_that_mixture_meV_per_atom": 21}, "structure": {"cell": {"a": 6.975, "b": 12.049, "c": 6.948, "beta": 109.34}, "sites": [["Ag", "4i", 0.2684, 0, 0.7386], ["Ag", "8j", 0.2364, 0.3217, 0.7436], ["At", "2a", 0, 0, 0], ["Cl", "2d", 0, 0.5, 0.5], ["Cl", "4g", 0, 0.3348, 0], ["Cl", "4h", 0, 0.169, 0.5]], "relaxed_in": "r²SCAN", "before_relaxation": {"source": "a guess, made by putting other elements into another crystal's structure, with its cell estimated from like compounds, by learned potentials and a fit to DFT's volumes", "space_group": "C2/m", "cell": {"a": 6.97, "b": 12.069, "c": 6.948, "beta": 109.28}, "sites": [["Ag", "4i", 0.2732, 0, 0.741], ["Ag", "8j", 0.2336, 0.3196, 0.7412], ["At", "2a", 0, 0, 0], ["Cl", "2d", 0, 0.5, 0.5], ["Cl", "4g", 0, 0.3338, 0], ["Cl", "4h", 0, 0.1648, 0.5]]}}, "notes_on_the_results": {"notes": ["Through its 5 Cl, each Ag shares edges with 8 Ag, and corners with 9 Ag (Ag–Cl–Ag 96 to 180°). That count leaves out At.", "The formation energy is relative to fcc Ag, solid At₂ (a calculated form, as the solid has never been made) and Cl₂ molecules.", "The relaxed crystal is itself among the listed phases, one built by analogy with a form of Ag₆ICl₅.", "No lower state came from starting with parallel or opposed spins.", "The band gap is indirect, from the zone-boundary point k = (0, 1, 0) to Γ. The least direct gap lies at Γ. Here k is in the reciprocal axes of the conventional cell.", "Spin–orbit coupling changes the gap by at most a third, and on average narrows the direct gaps by under a third of the least one, so the bands are taken not to be inverted by it."]}, "run_times": {"relaxation_and_ground_state": ["The learned potential PET-MAD, first guess at the structure, which DFT may not use (12 atoms): 17 s on 4 vCPUs (AMD EPYC).", "Our DFT code, r²SCAN single point, 5 runs (12 atoms): from 11 s (3×3×3 k-mesh, light settings) to 77 s (32 k-points, spin-polarised) on 4 vCPUs (Intel Xeon), summing to 3.8 min.", "Our DFT code, r²SCAN relaxation (12 atoms, 32 k-points, 7 steps): 2.1 min on 4 vCPUs (Intel Xeon).", "Our DFT code, r²SCAN single point with band energies (12 atoms, 36 k-points, bands at 65 k-points): 11 s on 16 vCPUs (Intel Xeon).", "Our DFT code, r²SCAN single point with band energies, 3 runs (12 atoms, 36 k-points): from 31 s (bands at 15 k-points) to 40 s (bands at 29 k-points) on 4 vCPUs (Intel Xeon), summing to 1.7 min.", "Our DFT code, r²SCAN+SOC single point with band energies, 2 runs (12 atoms, 3×3×3 k-mesh): 63 s (bands at 10 k-points) and 4.4 min (with a search for the band edges over many further k-points) on 16 vCPUs (Intel Xeon).", "Together these used 2.0 vCPU-hours."]}}